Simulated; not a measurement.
{"series": "The ions of RuCl₄₋ₙBrₙ, in the gas", "what_changes": "the number of Cl ligands that Br replaces, n", "about": "These values are gathered from the members' own records, and the series may have further members that aren't given here. A pair of members is compared in the methods that have both. The methods disagree on it if two put it in opposite orders, each by more than any stated margin, and it's otherwise too close to tell if one is within that margin. Signs are counted likewise. A percentage is null where the mean size is within the margin. Agreement between methods doesn't show that they're right.", "quantities": [{"quantity": "the vertical ionisation energy, in eV", "methods_and_checks": ["Single points in PySCF, in a triple-zeta basis with diffuse functions (quadruple zeta for CCSD(T)), on ωB97X-D3(BJ) structures, with a shared spin–orbit shift and, unless the value is vertical, zero-point energy. A member may never have been made. The check that follows covers only the members that are marked as within it. On 24 measured vertical ionisation energies of transition metals' compounds (d⁰ and d¹⁰ halides and oxides, metallocenes and two carbonyls), ωB97M-V is off by a mean of 0.22 eV (2.3%), which passes the limit of 5% that was set beforehand, as do its trends."], "members": [{"member": "RuCl4", "note": "The methods disagree on the spin of RuCl4: the quintet is lower in r²SCAN-D4, by up to 0.03 eV. The relaxed RuCl4 is taken as the singlet in every method.", "ωB97M-V": 9.9, "PBE0-D3(BJ)": 9.56, "r²SCAN-D4": 9.2, "B2GP-PLYP-D3(BJ)": 9.33, "CCSD(T)": 9.6}, {"member": "RuCl3Br", "note": "The methods disagree on the spin of RuCl3Br: the quintet is lower in r²SCAN-D4, by up to 0.02 eV. The relaxed RuCl3Br is taken as the singlet in every method.", "ωB97M-V": 9.71, "PBE0-D3(BJ)": 9.35, "r²SCAN-D4": 9.01, "B2GP-PLYP-D3(BJ)": 9.12, "CCSD(T)": 9.4}, {"member": "RuCl2Br2", "ωB97M-V": 9.55, "PBE0-D3(BJ)": 9.18, "r²SCAN-D4": 8.85, "B2GP-PLYP-D3(BJ)": 8.95, "CCSD(T)": 9.22}, {"member": "RuClBr3", "ωB97M-V": 9.41, "PBE0-D3(BJ)": 9.03, "r²SCAN-D4": 8.71, "B2GP-PLYP-D3(BJ)": 8.8, "CCSD(T)": 9.08}, {"member": "RuBr4", "ωB97M-V": 9.3, "PBE0-D3(BJ)": 8.91, "r²SCAN-D4": 8.6, "B2GP-PLYP-D3(BJ)": 8.67, "CCSD(T)": 8.97}], "agreement": {"margin": 0.05, "all methods": {"on_each_member's_sign": {"agree": 5, "disagree": 0}, "on_each_pair's_order": {"agree": 10, "disagree": 0}}, "PBE0-D3(BJ) against ωB97M-V": {"on_each_member's_sign": {"agree": 5, "disagree": 0}, "on_each_pair's_order": {"agree": 10, "disagree": 0}, "mean_difference": -0.368, "mean_absolute_difference_as_percent_of_the_mean_size": 3.8, "mean_absolute_difference_in_changes_between_members_as_percent_of_their_mean_size": 8.0}, "r²SCAN-D4 against ωB97M-V": {"on_each_member's_sign": {"agree": 5, "disagree": 0}, "on_each_pair's_order": {"agree": 10, "disagree": 0}, "mean_difference": -0.7, "mean_absolute_difference_as_percent_of_the_mean_size": 7.3, "mean_absolute_difference_in_changes_between_members_as_percent_of_their_mean_size": 0.0}, "B2GP-PLYP-D3(BJ) against ωB97M-V": {"on_each_member's_sign": {"agree": 5, "disagree": 0}, "on_each_pair's_order": {"agree": 10, "disagree": 0}, "mean_difference": -0.6, "mean_absolute_difference_as_percent_of_the_mean_size": 6.3, "mean_absolute_difference_in_changes_between_members_as_percent_of_their_mean_size": 9.3}, "CCSD(T) against ωB97M-V": {"on_each_member's_sign": {"agree": 5, "disagree": 0}, "on_each_pair's_order": {"agree": 10, "disagree": 0}, "mean_difference": -0.32, "mean_absolute_difference_as_percent_of_the_mean_size": 3.3, "mean_absolute_difference_in_changes_between_members_as_percent_of_their_mean_size": 5.3}}}, {"quantity": "the adiabatic ionisation energy, in eV", "methods_and_checks": ["Single points in PySCF, in a triple-zeta basis with diffuse functions (quadruple zeta for CCSD(T)), on ωB97X-D3(BJ) structures, with a shared spin–orbit shift and, unless the value is vertical, zero-point energy. A member may never have been made. Each ion has the lowest form that any start reached. Other isomers weren't searched for, and may lie lower. The check that follows covers only the members that are marked as within it. On 23 measured adiabatic ionisation energies of transition metals' compounds (small oxides, carbonyls, Cp compounds and three monofluorides), ωB97M-V is off by a mean of 0.22 eV (2.9%), which passes the limit of 5% that was set beforehand, as do its trends."], "members": [{"member": "RuCl4", "note": "The methods disagree on the spin of RuCl4: the quintet is lower in r²SCAN-D4, by up to 0.03 eV. The relaxed RuCl4 is taken as the singlet in every method.", "ωB97M-V": 9.84, "PBE0-D3(BJ)": 9.5, "r²SCAN-D4": 9.21, "B2GP-PLYP-D3(BJ)": 9.34, "CCSD(T)": 9.61}, {"member": "RuCl3Br", "note": "The methods disagree on the spin of RuCl3Br: the quintet is lower in r²SCAN-D4, by up to 0.02 eV. The relaxed RuCl3Br is taken as the singlet in every method.", "ωB97M-V": 9.65, "PBE0-D3(BJ)": 9.3, "r²SCAN-D4": 9.02, "B2GP-PLYP-D3(BJ)": 9.13, "CCSD(T)": 9.42}, {"member": "RuCl2Br2", "ωB97M-V": 9.5, "PBE0-D3(BJ)": 9.14, "r²SCAN-D4": 8.88, "B2GP-PLYP-D3(BJ)": 8.95, "CCSD(T)": 9.25}, {"member": "RuClBr3", "ωB97M-V": 9.38, "PBE0-D3(BJ)": 9.01, "r²SCAN-D4": 8.75, "B2GP-PLYP-D3(BJ)": 8.81, "CCSD(T)": 9.12}, {"member": "RuBr4", "ωB97M-V": 9.27, "PBE0-D3(BJ)": 8.9, "r²SCAN-D4": 8.64, "B2GP-PLYP-D3(BJ)": 8.69, "CCSD(T)": 9.01}], "agreement": {"margin": 0.05, "all methods": {"on_each_member's_sign": {"agree": 5, "disagree": 0}, "on_each_pair's_order": {"agree": 10, "disagree": 0}}, "PBE0-D3(BJ) against ωB97M-V": {"on_each_member's_sign": {"agree": 5, "disagree": 0}, "on_each_pair's_order": {"agree": 10, "disagree": 0}, "mean_difference": -0.358, "mean_absolute_difference_as_percent_of_the_mean_size": 3.8, "mean_absolute_difference_in_changes_between_members_as_percent_of_their_mean_size": 5.7}, "r²SCAN-D4 against ωB97M-V": {"on_each_member's_sign": {"agree": 5, "disagree": 0}, "on_each_pair's_order": {"agree": 10, "disagree": 0}, "mean_difference": -0.628, "mean_absolute_difference_as_percent_of_the_mean_size": 6.6, "mean_absolute_difference_in_changes_between_members_as_percent_of_their_mean_size": 1.4}, "B2GP-PLYP-D3(BJ) against ωB97M-V": {"on_each_member's_sign": {"agree": 5, "disagree": 0}, "on_each_pair's_order": {"agree": 10, "disagree": 0}, "mean_difference": -0.544, "mean_absolute_difference_as_percent_of_the_mean_size": 5.7, "mean_absolute_difference_in_changes_between_members_as_percent_of_their_mean_size": 14.9}, "CCSD(T) against ωB97M-V": {"on_each_member's_sign": {"agree": 5, "disagree": 0}, "on_each_pair's_order": {"agree": 10, "disagree": 0}, "mean_difference": -0.246, "mean_absolute_difference_as_percent_of_the_mean_size": 2.6, "mean_absolute_difference_in_changes_between_members_as_percent_of_their_mean_size": 6.4}}}, {"quantity": "the adiabatic electron affinity, in eV", "methods_and_checks": ["Single points in PySCF, in a triple-zeta basis with diffuse functions (quadruple zeta for CCSD(T)), on ωB97X-D3(BJ) structures, with a shared spin–orbit shift and, unless the value is vertical, zero-point energy. A member may never have been made. Each ion has the lowest form that any start reached. Other isomers weren't searched for, and may lie lower. The check that follows covers only the members that are marked as within it. On 36 measured adiabatic electron affinities of transition metals' compounds (mostly oxides and carbonyls, with only two halides), ωB97M-V is off by a mean of 0.20 eV (9.8%), which passes the limit of 12% that was set beforehand, as do its trends."], "members": [{"member": "RuCl4", "note": "The methods disagree on the spin of RuCl4: the quintet is lower in r²SCAN-D4, by up to 0.03 eV. The relaxed RuCl4 is taken as the singlet in every method.", "ωB97M-V": 4.25, "PBE0-D3(BJ)": 4.12, "r²SCAN-D4": 4.01, "B2GP-PLYP-D3(BJ)": 3.94, "CCSD(T)": 4.25}, {"member": "RuCl3Br", "note": "The methods disagree on the spin of RuCl3Br: the quintet is lower in r²SCAN-D4, by up to 0.02 eV. The relaxed RuCl3Br is taken as the singlet in every method.", "ωB97M-V": 4.2, "PBE0-D3(BJ)": 4.06, "r²SCAN-D4": 3.93, "B2GP-PLYP-D3(BJ)": 3.82, "CCSD(T)": 4.16}, {"member": "RuCl2Br2", "ωB97M-V": 4.15, "PBE0-D3(BJ)": 3.99, "r²SCAN-D4": 3.86, "B2GP-PLYP-D3(BJ)": 3.71, "CCSD(T)": 4.09}, {"member": "RuClBr3", "note": "The sextet of RuClBr3⁻ lies too close to its quartet to be sure of its spin.", "ωB97M-V": 4.1, "PBE0-D3(BJ)": 3.95, "r²SCAN-D4": 3.81, "B2GP-PLYP-D3(BJ)": 3.61, "CCSD(T)": 4.02}, {"member": "RuBr4", "note": "The methods disagree on the spin of RuBr4⁻: the sextet is lower in r²SCAN-D4, by up to 0.05 eV. The relaxed RuBr4⁻ is taken as the quartet in every method.", "ωB97M-V": 4.07, "PBE0-D3(BJ)": 3.9, "r²SCAN-D4": 3.76, "B2GP-PLYP-D3(BJ)": 3.52, "CCSD(T)": 3.96}], "agreement": {"margin": 0.05, "all methods": {"on_each_member's_sign": {"agree": 5, "disagree": 0}, "on_each_pair's_order": {"agree": 6, "disagree": 0, "too_close_to_tell": 4}}, "PBE0-D3(BJ) against ωB97M-V": {"on_each_member's_sign": {"agree": 5, "disagree": 0}, "on_each_pair's_order": {"agree": 6, "disagree": 0, "too_close_to_tell": 4}, "mean_difference": -0.15, "mean_absolute_difference_as_percent_of_the_mean_size": 3.6, "mean_absolute_difference_in_changes_between_members_as_percent_of_their_mean_size": 21.7}, "r²SCAN-D4 against ωB97M-V": {"on_each_member's_sign": {"agree": 5, "disagree": 0}, "on_each_pair's_order": {"agree": 6, "disagree": 0, "too_close_to_tell": 4}, "mean_difference": -0.28, "mean_absolute_difference_as_percent_of_the_mean_size": 6.7, "mean_absolute_difference_in_changes_between_members_as_percent_of_their_mean_size": 34.8}, "B2GP-PLYP-D3(BJ) against ωB97M-V": {"on_each_member's_sign": {"agree": 5, "disagree": 0}, "on_each_pair's_order": {"agree": 6, "disagree": 0, "too_close_to_tell": 4}, "mean_difference": -0.434, "mean_absolute_difference_as_percent_of_the_mean_size": 10.4, "mean_absolute_difference_in_changes_between_members_as_percent_of_their_mean_size": 128.3}, "CCSD(T) against ωB97M-V": {"on_each_member's_sign": {"agree": 5, "disagree": 0}, "on_each_pair's_order": {"agree": 6, "disagree": 0, "too_close_to_tell": 4}, "mean_difference": -0.058, "mean_absolute_difference_as_percent_of_the_mean_size": 1.4, "mean_absolute_difference_in_changes_between_members_as_percent_of_their_mean_size": 56.5}}}, {"quantity": "the peak of the total cross section for ionisation by electrons, in Å²", "methods_and_checks": ["The binary-encounter-Bethe (BEB) model, on PySCF's Hartree–Fock orbitals with its threshold moved to DFT's ionisation energy, or on G₀W₀'s levels from ωB97X-D3(BJ). Both have core potentials beyond Ne. On 1 measured peak cross section of a transition metal's compound, BEB on Hartree–Fock's levels is off by 0.30 Å² (2.0%), but that is too few to judge."], "members": [{"member": "RuCl4", "note": "The methods disagree on the spin of RuCl4: the quintet is lower in r²SCAN-D4, by up to 0.03 eV. The relaxed RuCl4 is taken as the singlet in every method.", "BEB on Hartree–Fock's levels": 16.1, "BEB on G₀W₀'s levels": 18.7}, {"member": "RuCl3Br", "note": "The methods disagree on the spin of RuCl3Br: the quintet is lower in r²SCAN-D4, by up to 0.02 eV. The relaxed RuCl3Br is taken as the singlet in every method.", "BEB on Hartree–Fock's levels": 16.9, "BEB on G₀W₀'s levels": 19.6}, {"member": "RuCl2Br2", "BEB on Hartree–Fock's levels": 17.3, "BEB on G₀W₀'s levels": 20.6}, {"member": "RuClBr3", "BEB on Hartree–Fock's levels": 18.6, "BEB on G₀W₀'s levels": 21.5}, {"member": "RuBr4", "BEB on Hartree–Fock's levels": 19.5, "BEB on G₀W₀'s levels": 22.6}], "agreement": {"BEB on G₀W₀'s levels against BEB on Hartree–Fock's levels": {"on_each_member's_sign": {"agree": 5, "disagree": 0}, "on_each_pair's_order": {"agree": 10, "disagree": 0}, "mean_difference": 2.92, "mean_absolute_difference_as_percent_of_the_mean_size": 16.5, "mean_absolute_difference_in_changes_between_members_as_percent_of_their_mean_size": 21.2}}}, {"quantity": "the mean static electronic polarisability, in Å³", "methods_and_checks": ["ωB97M-V without its VV10 term, in PySCF, with all electrons in x2c-TZVPPall and diffuse functions. The polarisability is the electronic part alone, from the dipole in small static fields. The check that follows covers only the members that are marked as within it. On 16 measured polarisabilities (of hydrides, halides, three metallocenes and OsO4), ωB97M-V is off by a mean of 0.31 Å³ (3.6%), which passes the limit of 6% that was set beforehand, as do its trends."], "members": [{"member": "RuCl4", "note": "The methods disagree on the spin of RuCl4: the quintet is lower in r²SCAN-D4, by up to 0.03 eV. The relaxed RuCl4 is taken as the singlet in every method.", "ωB97M-V": 15.6}, {"member": "RuCl3Br", "note": "The methods disagree on the spin of RuCl3Br: the quintet is lower in r²SCAN-D4, by up to 0.02 eV. The relaxed RuCl3Br is taken as the singlet in every method.", "ωB97M-V": 16.8}, {"member": "RuCl2Br2", "ωB97M-V": 18.0}, {"member": "RuClBr3", "ωB97M-V": 19.3}, {"member": "RuBr4", "ωB97M-V": 20.6}]}]}